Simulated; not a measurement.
{"formula": "ScCl3", "space_group": "R-3", "property": "relaxed structure and ground state", "method": {"name": "r²SCAN", "program": "ABINIT 10.8.3", "in_general": "The crystal is relaxed with density functional theory in ABINIT, a plane-wave PAW code, using r²SCAN, a meta-GGA functional, with spin. DFT starts from a learned potential's guess (PET-MAD or PET-OMat) where that lies near the starting structure, and from the starting structure too where the guess goes far. A few collinear magnetic orders are tried wherever a moment survives, and the relaxation keeps the starting symmetry unless such an order lowers it. All this is at 0 K, for perfectly ordered crystals, without zero-point energy, spin–orbit coupling, a Hubbard U or long-range dispersion forces. ABINIT's PAW files are the JTH set, which was made with PBE."}, "values": {"volume_Å3_per_atom": 27.58, "density_g_per_cm3": 2.28, "formation_energy_eV_per_atom": -2.443, "band_gap_eV": 4.26, "least_direct_gap_eV": 4.35, "magnetic_order": "none"}, "structure": {"cell": {"a": 6.426, "c": 18.508}, "sites": [["Sc", "6c", 0, 0, 0.1666], ["Cl", "18f", -0.0001, 0.3619, 0.5765]], "relaxed_in": "r²SCAN", "starting_structure": "a measured one from the Crystallography Open Database", "before_relaxation": {"space_group": "R-3", "cell": {"a": 6.378, "c": 17.79}, "sites": [["Sc", "6c", 0, 0, 0.1667], ["Cl", "18f", 0.001, 0.3457, 0.5791]]}}, "measured": ["Measured at 293 K: a = 6.378 Å and c = 17.790 Å (Acta Chemica Scandinavica, 1994; COD 1558410). The relaxed volume is 5.6% larger. In the measured cell, the relaxed fractional coordinates put every atom within 0.12 Å of its measured place."], "notes_on_the_results": {"notes": ["Relaxed ScCl₃: space group R-3, 8 atoms in the primitive cell, 27.58 Å³ per atom, 2.28 g/cm³", "Neighbours: Sc has 6 Cl at 2.50 Å [ScCl₆ octahedron, angles 84 to 94°]. Cl has 2 Sc at 2.50 Å (96° apart). The shortest Sc–Sc distance is 3.71 Å.", "The strongest bonds, judged by their lengths, form layers, and the shortest contact between those is Cl–Cl at 3.92 Å.", "Formation energy: −2.443 eV per atom, from hcp Sc (space group P6_3/mmc, ferromagnetic in r²SCAN, unlike the real metal; the moments lower it by about 40 meV per atom) and Cl₂ molecules.", "Magnetism: no moments survive from a start with parallel spins.", "Band gap (r²SCAN): 4.26 eV, indirect, from a point near k = (0.24, −0.14, 0.07) to a point near k = (0.57, −0.29, 0.2). The least direct gap is 4.35 eV, at the zone-boundary point k = (0.5, 0, 0.5). Here k is in the reciprocal axes of the conventional cell."]}, "run_times": {"this_calculation": ["ABINIT, r²SCAN single point (8 atoms, 25 k-points, spin-polarised, light settings): 2.1 min on 16 vCPUs (AMD EPYC).", "The learned potential PET-OMat, finite-difference Hessian to precondition DFT's relaxation, 2 runs (8 atoms): 9 to 10 s each on 4 vCPUs (AMD EPYC).", "ABINIT, r²SCAN relaxation, 2 runs (8 atoms): 6.1 min (25 k-points, 4 steps) and 9.1 min (100 k-points, 3 steps) on 16 vCPUs (AMD EPYC).", "ABINIT, r²SCAN single point with band energies (8 atoms, 50 k-points, bands at 134 k-points): 4.9 min on 16 vCPUs (AMD EPYC).", "Together these used 6.0 vCPU-hours."]}}